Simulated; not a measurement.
{"subject": "A step of wet etching: the Si–O bond of Si(OH)₃–OSO₂OH, attacked in water by OH⁻ with N(CH₃)₄⁺, with 3 further water molecules", "context": "The cluster is a free molecule that stands for one site of SiO₂ in sulfuric acid, with no lattice to hold it. The etchant is met in concentrated TMAH. Clusters and etchants are crossed systematically, so this needn't be a workable etch, and one step's rate isn't a film's etch rate.", "cluster_smiles": "O=S(=O)(O)[O:2][Si:1](O)(O)O", "etchant_smiles": "[OH-:3].C[N+](C)(C)C", "numbered_atoms": "1 is the centre, 2 leaves it, and 3 or an atom like it attacks. Protons on N, O, S and halogens are free to move, so the names are of the starting forms.", "total_charge": 0, "method": {"search": "A learned potential (OrbMol-v2), with a correction for the solvent that we fitted to DFT, searched at random for the complexes, intermediates and saddles, with protons passing directly or by way of the other molecules. It kept only paths on which the named etchant breaks the named bond, though a water may bind the centre too, and which leave the cluster's other bonds whole. So an attack by another of the molecules, on another bond or on a capping group may be faster. Most of that search ran on a quicker network that we taught to copy the potential, which then refined the lowest. All structures are closed shells, so no path by way of radicals, or of the solid's own electrons and holes, was searched.", "structures_and_vibrations": "B3LYP-D4 in PySCF, in a C-PCM continuum of water with SMD's radii (but at least 2 Å for metals), then converged the lowest candidates, followed each saddle downhill to both its ends by relaxations in short steps, and gave the vibrations, by differences of its forces. Its basis is def2-SVP on H to F, and def2-TZVP on heavier atoms without the main groups' f functions, with diffuse functions on N, chalcogens and halogens. Every structure, vibration and energy here is from DFT or beyond. ", "energies": "Final energies are single points by PySCF, in the def2-TZVPD basis with density fitting, in SMD's continuum of water at 25 °C, with SMD18's radii for Br and I and at least 2 Å for each metal. Elements past Kr have def2's scalar-relativistic core potentials, and there is no other relativity, no spin–orbit coupling and no counterpoise correction. The second continuum is C-PCM, with 1.2 times the van der Waals radii (1.32 Å for H, and at least 2.4 Å for metals) and no surface tensions. The values in a vacuum are on the same structures. There most ions with two or more negative charges don't bind their last electrons, which only the basis holds in. CCSD(T) is a composite estimate of its basis limit in a vacuum, with ωB97M-V's solvation energy added: Hartree–Fock in quadruple zeta, MP2's correlation extrapolated from triple and quadruple zeta (both by PySCF), and Psi4's DLPNO-CCSD(T) less its local MP2 in triple zeta, with its normal cut-offs, but for a tight one on pairs and looser ones on triples. The bases are jun-cc-pV(n+d)Z for H, B to F and Al to Cl, cc-pwCVnZ for the d block, and aug-cc-pwCVnZ less its highest diffuse shell for the heavier p block, with core potentials from Cu on. The d block's outer cores and the heavier p block's d shells are correlated, and other cores are frozen. On 14 small reactions of ours, the local approximation was 0.014 eV (0.6% of their mean size) from canonical CCSD(T) on average, and at most 0.04 eV (3%), and bound every complex a little too weakly.", "charges_and_bond_orders": "Charges, Wiberg's bond orders (both in intrinsic atomic orbitals) and frontier levels are ωB97M-V's in SMD. Atoms are numbered by their lines in that point's own structure, and angles are in degrees.", "free_energies": "A free energy adds to each method's energy the zero-point and thermal terms of a rigid rotor and harmonic oscillator, with Grimme's free-rotor entropy for soft modes, at 1 mol/L. Each state is the lowest arrangement that was found for it, with no symmetry number or entropy of conformers, so values are for one bond. Changes of conformer and of hydrogen bonds, the moves of protons away from an intermediate's centre or within the reactants' and products' complexes, and a metal's uptake of water are all taken to be fast.", "barriers_and_rates": "The barrier is the largest rise in free energy along the path, from the separate reactants, their complex, or any intermediate that is reached before that rise's top. B3LYP-D4, with estimated thermal terms, judges which minima off the path are so reached. But where such a minimum seemed deep enough to raise the barrier, and its way in lay within about 30 kJ/mol of that top, ωB97M-V at 25 °C settles it for all methods. Every method's barrier is along the path that is lowest by ωB97M-V, which needn't be its own lowest. Rates are Eyring's, with no tunnelling or recrossing. The continuum is that of pure water at 25 °C at every temperature, which is a rough stand-in for a hot or concentrated bath, and its own entropy is counted in the energy. Bringing molecules together costs a gas's entropy here, so a barrier from the separate reactants probably grows too fast with temperature, by roughly 15 kJ/mol in 100 K, and these rates give no reliable activation energy."}, "known_errors": "These calculations missed their check against measurements, in every method. On 31 measured rates of molecules in water, ωB97M-V's barriers are 13 kJ/mol (17%) off on average, which is over a hundredfold in rate. It orders 49 of 53 clearly different pairs of molecules' rates rightly, but its differences are about as far off as the measured ones are large. Against 19 etch rates of Si, Ge and their compounds, each taken as one site's barrier, it's 27 kJ/mol (30%) off, and orders only 16 of 21 clear pairs rightly, so it doesn't predict selectivities. Its 22 activation energies are 30 kJ/mol (51%) too low on average. No molecule tested an oxidation, fluoride's attack on Si, or any bond of Si or Ge but Si–O, and nothing tested HfO₂, ZrO₂, a low-k film or any III–V compound but AlN. For Si–O bonds, ωB97M-V's barriers are 13 kJ/mol (19%) too high on average for four methylsiloxanes with H₃O⁺ and OH⁻, but 30 (30%) too low against six etch rates of silica. Water's own path also runs in such a bath, so a barrier above water's doesn't mean that this etchant slows the step. In our own tests, three new searches in place of the one, with an earlier and less thorough way of following them up, moved 102 barriers by 4 kJ/mol (6%) on average, 13 of them by over 10, and by at most 26. Converging and vibrating the structures again in a triple-zeta basis on every atom moved 21 smaller cases' barriers by 1.2 kJ/mol (1.4%) on average, and by at most 4. The forces leave out the grid's response. Adding it, on a finer grid, moved 34 structures' free energies by 0.3 kJ/mol on average (0.4% of a typical barrier), and by at most 3.", "separate_reactants": {"about": "The zero of every level is the cluster alone at 1 mol/L, and the etchant together with its waters at 1 mol/L, each in the continuum. That leaves out the coming together of C₄H₁₂N⁺ and OH⁻ from a dilute bath, whose free energy is +6 kJ/mol by ωB97M-V at 1 mol/L, from three waters round each.", "cluster": {"centre": "Si6", "centre's_charge": 1.98, "centre's_neighbours": [{"atoms": "Si6–O5", "group": "O(S), which leaves", "length_ang": 1.697, "bond_order": 0.59, "charge": -0.93, "hydrogen_bonds_accepted": 0}, {"atoms": "Si6–O7", "group": "OH", "length_ang": 1.628, "bond_order": 0.76, "charge": -0.89, "hydrogen_bonds_accepted": 1, "angle_from_the_leaving_atom": 99}, {"atoms": "Si6–O8", "group": "OH", "length_ang": 1.611, "bond_order": 0.8, "charge": -0.9, "hydrogen_bonds_accepted": 0, "angle_from_the_leaving_atom": 112}, {"atoms": "Si6–O9", "group": "OH", "length_ang": 1.609, "bond_order": 0.8, "charge": -0.9, "hydrogen_bonds_accepted": 0, "angle_from_the_leaving_atom": 107}], "highest_filled_eV": -11.837, "lowest_empty_eV": 0.48}, "etchant_with_its_waters": {"molecules": "C₄H₁₂N⁺ + OH⁻ + 3 H₂O", "highest_filled_eV": -9.823}}, "mechanism": "associative: the centre takes a new group, and the bond breaks afterwards", "lowest_path_found": [{"point": "the reactants' complex", "molecules": "SiH₃SO₇⁻ + C₄H₁₂N⁺ + 4 H₂O", "free_energy_at_25_C_kJ_per_mol": {"ωB97M-V": -142.4, "PBE0-D3(BJ)": -142.9, "r²SCAN-D4": -139.9, "LC-ωPBE-D3(BJ)": -139.3, "ωB97M-V in C-PCM": -151.7}, "energy_without_thermal_terms_by_ωB97M-V_kJ_per_mol": -219.3, "centre": "Si6", "centre's_charge": 1.93, "centre's_neighbours": [{"atoms": "Si6–O5", "group": "O(S), which leaves", "length_ang": 1.679, "bond_order": 0.62, "charge": -0.96, "hydrogen_bonds_accepted": 0}, {"atoms": "Si6–O7", "group": "OH", "length_ang": 1.618, "bond_order": 0.8, "charge": -0.94, "hydrogen_bonds_accepted": 0, "angle_from_the_leaving_atom": 110}, {"atoms": "Si6–O8", "group": "OH", "length_ang": 1.624, "bond_order": 0.77, "charge": -0.94, "hydrogen_bonds_accepted": 0, "angle_from_the_leaving_atom": 104}, {"atoms": "Si6–O9", "group": "OH", "length_ang": 1.621, "bond_order": 0.79, "charge": -0.94, "hydrogen_bonds_accepted": 0, "angle_from_the_leaving_atom": 111}]}, {"point": "saddle 1", "what": "Between the two ends of its descents, Si6–O16 forms.", "unstable_mode_per_cm": "139i", "that_mode_mostly_changes": ["Si6–O16"], "free_energy_at_25_C_kJ_per_mol": {"ωB97M-V": -104.8, "PBE0-D3(BJ)": -97.6, "r²SCAN-D4": -95.9, "LC-ωPBE-D3(BJ)": -98.7, "ωB97M-V in C-PCM": -114.0}, "energy_without_thermal_terms_by_ωB97M-V_kJ_per_mol": -186.0, "centre": "Si6", "centre's_charge": 1.89, "centre's_neighbours": [{"atoms": "Si6–O5", "group": "O(S), which leaves", "length_ang": 1.719, "bond_order": 0.58, "charge": -0.95, "hydrogen_bonds_accepted": 0}, {"atoms": "Si6–O7", "group": "OH", "length_ang": 1.638, "bond_order": 0.76, "charge": -0.92, "hydrogen_bonds_accepted": 0, "angle_from_the_leaving_atom": 102}, {"atoms": "Si6–O8", "group": "OH", "length_ang": 1.646, "bond_order": 0.73, "charge": -0.89, "hydrogen_bonds_accepted": 1, "angle_from_the_leaving_atom": 94}, {"atoms": "Si6–O9", "group": "OH", "length_ang": 1.637, "bond_order": 0.75, "charge": -0.9, "hydrogen_bonds_accepted": 1, "angle_from_the_leaving_atom": 99}, {"atoms": "Si6–O16", "group": "OH₂", "length_ang": 2.303, "bond_order": 0.21, "charge": -0.73, "hydrogen_bonds_accepted": 0, "angle_from_the_leaving_atom": 175}]}, {"point": "intermediate 1", "what": "an adduct", "molecules": "SiH₅SO₈⁻ + C₄H₁₂N⁺ + 3 H₂O", "free_energy_at_25_C_kJ_per_mol": {"ωB97M-V": -113.2, "PBE0-D3(BJ)": -111.4, "r²SCAN-D4": -110.4, "LC-ωPBE-D3(BJ)": -111.8, "ωB97M-V in C-PCM": -111.8}, "energy_without_thermal_terms_by_ωB97M-V_kJ_per_mol": -205.2, "centre": "Si6", "centre's_charge": 1.87, "centre's_neighbours": [{"atoms": "Si6–O5", "group": "O(S), which leaves", "length_ang": 1.812, "bond_order": 0.51, "charge": -0.96, "hydrogen_bonds_accepted": 0}, {"atoms": "Si6–O7", "group": "OH", "length_ang": 1.667, "bond_order": 0.7, "charge": -0.89, "hydrogen_bonds_accepted": 1, "angle_from_the_leaving_atom": 94}, {"atoms": "Si6–O8", "group": "OH", "length_ang": 1.655, "bond_order": 0.74, "charge": -0.92, "hydrogen_bonds_accepted": 0, "angle_from_the_leaving_atom": 95}, {"atoms": "Si6–O9", "group": "OH", "length_ang": 1.666, "bond_order": 0.69, "charge": -0.87, "hydrogen_bonds_accepted": 1, "angle_from_the_leaving_atom": 89}, {"atoms": "Si6–O16", "group": "OH₂", "length_ang": 1.869, "bond_order": 0.41, "charge": -0.71, "hydrogen_bonds_accepted": 0, "angle_from_the_leaving_atom": 174}]}, {"point": "held point 1", "what": "No clearly lower saddle was found for this part, in which Si6–O5 breaks, while H37 moves from O16 to O18. So B3LYP-D4 held that bond at a series of lengths, and relaxed each structure from its neighbour, starting from an arrangement that the learned potential had searched for. This is that scan's highest point.", "scan's_lengths_ang": [1.81, 1.95, 2.05, 2.13, 2.3, 2.46], "scan's_B3LYP-D4_energies_above_a_minimum_with_the_bond_whole_kJ_per_mol": [0.0, 5.2, 5.1, 6.3, 6.0, 1.1], "free_energy_at_25_C_kJ_per_mol": {"ωB97M-V": -99.6, "PBE0-D3(BJ)": -100.7, "r²SCAN-D4": -101.1, "LC-ωPBE-D3(BJ)": -98.0, "ωB97M-V in C-PCM": -92.8}, "energy_without_thermal_terms_by_ωB97M-V_kJ_per_mol": -190.9, "centre": "Si6", "centre's_charge": 1.87, "centre's_neighbours": [{"atoms": "Si6–O5", "group": "O(S), which leaves", "length_ang": 2.128, "bond_order": 0.31, "charge": -1.0, "hydrogen_bonds_accepted": 0}, {"atoms": "Si6–O7", "group": "OH", "length_ang": 1.662, "bond_order": 0.7, "charge": -0.89, "hydrogen_bonds_accepted": 1, "angle_from_the_leaving_atom": 87}, {"atoms": "Si6–O8", "group": "OH", "length_ang": 1.648, "bond_order": 0.76, "charge": -0.92, "hydrogen_bonds_accepted": 0, "angle_from_the_leaving_atom": 87}, {"atoms": "Si6–O9", "group": "OH", "length_ang": 1.666, "bond_order": 0.69, "charge": -0.88, "hydrogen_bonds_accepted": 1, "angle_from_the_leaving_atom": 81}, {"atoms": "Si6–O16", "group": "OH", "length_ang": 1.719, "bond_order": 0.59, "charge": -0.86, "hydrogen_bonds_accepted": 1, "angle_from_the_leaving_atom": 173}], "other_imaginary_modes_counted_as_real_per_cm": ["11i"]}, {"point": "the products' complex", "molecules": "HSO₄⁻ + SiH₄O₄ + C₄H₁₂N⁺ + 3 H₂O", "free_energy_at_25_C_kJ_per_mol": {"ωB97M-V": -149.8, "PBE0-D3(BJ)": -153.7, "r²SCAN-D4": -150.9, "LC-ωPBE-D3(BJ)": -147.5, "ωB97M-V in C-PCM": -158.7}, "energy_without_thermal_terms_by_ωB97M-V_kJ_per_mol": -231.5, "centre": "Si6", "centre's_charge": 1.94, "centre's_neighbours": [{"atoms": "Si6–O5", "group": "O(S), which leaves", "length_ang": 3.709, "bond_order": 0, "charge": -0.99, "hydrogen_bonds_accepted": 2}, {"atoms": "Si6–O7", "group": "OH", "length_ang": 1.633, "bond_order": 0.76, "charge": -0.94, "hydrogen_bonds_accepted": 0}, {"atoms": "Si6–O8", "group": "OH", "length_ang": 1.628, "bond_order": 0.77, "charge": -0.94, "hydrogen_bonds_accepted": 0}, {"atoms": "Si6–O9", "group": "OH", "length_ang": 1.639, "bond_order": 0.74, "charge": -0.91, "hydrogen_bonds_accepted": 0}, {"atoms": "Si6–O17", "group": "OH", "length_ang": 1.645, "bond_order": 0.73, "charge": -0.92, "hydrogen_bonds_accepted": 1}]}], "barrier": {"at_25_C_kJ_per_mol": {"ωB97M-V": 42.9, "PBE0-D3(BJ)": 45.4, "r²SCAN-D4": 43.9, "LC-ωPBE-D3(BJ)": 41.3, "ωB97M-V in C-PCM": 58.9}, "range_over_the_methods_kJ_per_mol": 17.6, "that_range_as_percent_of_ωB97M-V's_barrier": 41, "by_ωB97M-V_it_runs": "from the reactants' complex to held point 1", "its_parts_by_ωB97M-V_kJ_per_mol": {"energy_in_a_vacuum": 144.4, "the_continuum": -115.9, "zero_point_energy": 6.4, "thermal_enthalpy": -8.0, "minus_T_times_entropy": 16.0}, "the_same_rise_by_the_structures'_B3LYP-D4_kJ_per_mol": 56.3}, "rates": [{"celsius": 25, "barrier_by_ωB97M-V_kJ_per_mol": 42.9, "log10_of_the_rate_per_second_with_1_mol_per_L_of_etchant_with_its_parts_together": {"ωB97M-V": 5.3, "PBE0-D3(BJ)": 4.8, "r²SCAN-D4": 5.1, "LC-ωPBE-D3(BJ)": 5.6, "ωB97M-V in C-PCM": 2.5}}, {"celsius": 80, "barrier_by_ωB97M-V_kJ_per_mol": 45.3, "log10_of_the_rate_per_second_with_1_mol_per_L_of_etchant_with_its_parts_together": {"ωB97M-V": 6.2, "PBE0-D3(BJ)": 6.1, "r²SCAN-D4": 6.3, "LC-ωPBE-D3(BJ)": 6.4, "ωB97M-V in C-PCM": 3.8}}], "another_path": {"mechanism": "associative: the centre takes a new group, and the bond breaks afterwards", "points": ["the reactants' complex", "saddle 1", "intermediate 1", {"point": "saddle 2", "what": "Between the two ends of its descents, H37 moves from O16 to O17.", "unstable_mode_per_cm": "502i", "that_mode_mostly_changes": ["O16–H37", "O17–H37"], "free_energy_at_25_C_kJ_per_mol": {"ωB97M-V": -109.9, "PBE0-D3(BJ)": -112.3, "r²SCAN-D4": -112.8, "LC-ωPBE-D3(BJ)": -110.5, "ωB97M-V in C-PCM": -113.0}, "energy_without_thermal_terms_by_ωB97M-V_kJ_per_mol": -193.2, "note": "By ωB97M-V, with the thermal terms, it lies under a neighbouring minimum, and so is no barrier from that side.", "centre": "Si6", "centre's_charge": 1.86, "centre's_neighbours": [{"atoms": "Si6–O5", "group": "O(S), which leaves", "length_ang": 1.867, "bond_order": 0.46, "charge": -0.97, "hydrogen_bonds_accepted": 0}, {"atoms": "Si6–O7", "group": "OH", "length_ang": 1.661, "bond_order": 0.73, "charge": -0.93, "hydrogen_bonds_accepted": 0, "angle_from_the_leaving_atom": 92}, {"atoms": "Si6–O8", "group": "OH", "length_ang": 1.674, "bond_order": 0.69, "charge": -0.89, "hydrogen_bonds_accepted": 1, "angle_from_the_leaving_atom": 92}, {"atoms": "Si6–O9", "group": "OH", "length_ang": 1.676, "bond_order": 0.68, "charge": -0.88, "hydrogen_bonds_accepted": 1, "angle_from_the_leaving_atom": 86}, {"atoms": "Si6–O16", "group": "OH", "length_ang": 1.792, "bond_order": 0.49, "charge": -0.79, "hydrogen_bonds_accepted": 1, "angle_from_the_leaving_atom": 174}], "other_changing_bonds": [{"atoms": "O16–H37", "length_ang": 1.24, "bond_order": 0.39}, {"atoms": "O17–H37", "length_ang": 1.18, "bond_order": 0.45}], "other_imaginary_modes_counted_as_real_per_cm": ["14i"]}, {"point": "intermediate 2", "what": "an adduct", "molecules": "SiH₄SO₈²⁻ + C₄H₁₂N⁺ + H₃O⁺ + 2 H₂O", "free_energy_at_25_C_kJ_per_mol": {"ωB97M-V": -98.9, "PBE0-D3(BJ)": -101.3, "r²SCAN-D4": -101.2, "LC-ωPBE-D3(BJ)": -99.1, "ωB97M-V in C-PCM": -97.5}, "energy_without_thermal_terms_by_ωB97M-V_kJ_per_mol": -193.8, "centre": "Si6", "centre's_charge": 1.86, "centre's_neighbours": [{"atoms": "Si6–O5", "group": "O(S), which leaves", "length_ang": 1.911, "bond_order": 0.43, "charge": -0.97, "hydrogen_bonds_accepted": 0}, {"atoms": "Si6–O7", "group": "OH", "length_ang": 1.677, "bond_order": 0.68, "charge": -0.89, "hydrogen_bonds_accepted": 1, "angle_from_the_leaving_atom": 90}, {"atoms": "Si6–O8", "group": "OH", "length_ang": 1.663, "bond_order": 0.73, "charge": -0.93, "hydrogen_bonds_accepted": 0, "angle_from_the_leaving_atom": 91}, {"atoms": "Si6–O9", "group": "OH", "length_ang": 1.679, "bond_order": 0.68, "charge": -0.88, "hydrogen_bonds_accepted": 1, "angle_from_the_leaving_atom": 85}, {"atoms": "Si6–O16", "group": "OH", "length_ang": 1.756, "bond_order": 0.54, "charge": -0.85, "hydrogen_bonds_accepted": 1, "angle_from_the_leaving_atom": 173}]}, {"point": "saddle 3", "what": "Between the two ends of its descents, Si6–O5 breaks.", "unstable_mode_per_cm": "143i", "that_mode_mostly_changes": ["O5–Si6"], "free_energy_at_25_C_kJ_per_mol": {"ωB97M-V": -96.5, "PBE0-D3(BJ)": -96.9, "r²SCAN-D4": -97.4, "LC-ωPBE-D3(BJ)": -94.4, "ωB97M-V in C-PCM": -92.6}, "energy_without_thermal_terms_by_ωB97M-V_kJ_per_mol": -188.6, "centre": "Si6", "centre's_charge": 1.88, "centre's_neighbours": [{"atoms": "Si6–O5", "group": "O(S), which leaves", "length_ang": 2.2, "bond_order": 0.27, "charge": -1.01, "hydrogen_bonds_accepted": 0}, {"atoms": "Si6–O7", "group": "OH", "length_ang": 1.645, "bond_order": 0.76, "charge": -0.92, "hydrogen_bonds_accepted": 0, "angle_from_the_leaving_atom": 86}, {"atoms": "Si6–O8", "group": "OH", "length_ang": 1.658, "bond_order": 0.71, "charge": -0.9, "hydrogen_bonds_accepted": 1, "angle_from_the_leaving_atom": 86}, {"atoms": "Si6–O9", "group": "OH", "length_ang": 1.663, "bond_order": 0.7, "charge": -0.87, "hydrogen_bonds_accepted": 1, "angle_from_the_leaving_atom": 79}, {"atoms": "Si6–O16", "group": "OH", "length_ang": 1.709, "bond_order": 0.6, "charge": -0.87, "hydrogen_bonds_accepted": 1, "angle_from_the_leaving_atom": 172}], "other_imaginary_modes_counted_as_real_per_cm": ["14i"]}, "the products' complex"], "barrier_at_25_C_kJ_per_mol": {"ωB97M-V": 45.9, "PBE0-D3(BJ)": 46.0, "r²SCAN-D4": 43.9, "LC-ωPBE-D3(BJ)": 44.9, "ωB97M-V in C-PCM": 59.1}}, "net_reaction": {"about": "That bond's reaction with the neutral reagent, between separate molecules in the continuum with no explicit water, each at 1 mol/L but for water, which is pure. Against eight measured equilibria, ωB97M-V's net reactions are 28 kJ/mol (109%) too favourable for the four in which HF replaces a borate's OH, and 6 (47%) off on average for the rest.", "smiles": "O + O=S(=O)(O)O[Si](O)(O)O >> O=S(=O)(O)O + O[Si](O)(O)O", "free_energy_at_25_C_kJ_per_mol": {"ωB97M-V": -14.4, "PBE0-D3(BJ)": -14.3, "r²SCAN-D4": -15.1, "LC-ωPBE-D3(BJ)": -12.9, "CCSD(T)": -13.0, "ωB97M-V in C-PCM": -14.3}, "energy_without_thermal_terms_by_ωB97M-V_kJ_per_mol": 3.3}, "starts_in_the_search": 9743, "doubts": ["Some of these results are doubtful; see the notes after them."], "series": ["Si(OH)₃ bound to a glass's dopant through O, in which what changes is the group that leaves", "Si(OH)₃–OSO₂OH with each etchant"], "structures_ang": {"the separate cluster": ["O 1.312 2.510 -1.358", "S 0.370 1.463 -1.152", "O -0.122 0.714 -2.268", "O -0.828 2.095 -0.358", "O 0.981 0.462 -0.113", "Si 0.271 -0.920 0.569", "O -1.264 -0.393 0.701", "O 0.488 -2.220 -0.358", "O 1.059 -1.242 1.934", "H -1.404 1.381 0.020", "H -2.007 -0.964 0.951", "H 0.078 -2.279 -1.235", "H 1.067 -0.608 2.668"], "the reactants' complex": ["O -0.040 -1.459 2.694", "S -1.209 -1.505 1.818", "O -2.094 -0.357 2.001", "O -1.892 -2.787 1.823", "O -0.629 -1.292 0.348", "Si -0.308 -2.275 -0.975", "O 0.850 -3.347 -0.614", "O 0.214 -1.236 -2.108", "O -1.632 -3.105 -1.405", "O -3.874 -1.685 -1.714", "C 0.255 2.028 0.553", "N 1.735 1.900 0.339", "C 2.240 0.690 1.066", "C 2.015 1.753 -1.126", "C 2.425 3.123 0.861", "O -3.154 0.602 -0.372", "O -1.372 0.891 -2.463", "O 2.169 -2.820 1.662", "H -3.713 -0.853 -1.206", "H 1.406 -3.192 0.199", "H -0.360 -0.441 -2.295", "H -2.483 -2.602 -1.548", "H -4.622 -2.114 -1.271", "H 0.068 2.129 1.628", "H -0.097 2.917 0.017", "H -0.230 1.128 0.166", "H 3.321 0.611 0.900", "H 1.726 -0.191 0.672", "H 2.023 0.809 2.133", "H 1.624 2.635 -1.646", "H 1.517 0.845 -1.483", "H 3.100 1.675 -1.266", "H 2.208 3.215 1.932", "H 2.044 3.996 0.318", "H 3.503 3.011 0.697", "H -2.797 0.329 0.505", "H -3.809 1.293 -0.191", "H -1.917 0.808 -3.260", "H -2.011 0.851 -1.712", "H 2.345 -3.624 2.174", "H 1.454 -2.355 2.151"], "saddle 1": ["O -3.014 2.462 -0.587", "S -2.329 1.465 0.240", "O -3.157 0.302 0.542", "O -1.704 2.045 1.429", "O -1.144 0.903 -0.620", "Si -0.343 1.267 -2.097", "O -1.342 2.385 -2.756", "O -0.416 -0.279 -2.658", "O 1.096 1.772 -1.503", "O -2.622 -1.737 -1.509", "C 0.996 -1.363 0.837", "N 0.340 -1.811 2.109", "C 0.173 -0.638 3.028", "C 1.190 -2.851 2.773", "C -1.008 -2.390 1.796", "O 0.708 1.580 -4.121", "O 1.077 2.299 1.124", "O 3.253 1.931 -3.167", "H -1.855 -1.313 -1.943", "H -2.096 2.609 -2.168", "H -0.055 -0.426 -3.545", "H 1.128 1.938 -0.518", "H -2.850 -1.121 -0.786", "H 1.113 -2.233 0.181", "H 1.974 -0.933 1.083", "H 0.356 -0.612 0.366", "H -0.455 0.108 2.531", "H 1.165 -0.221 3.242", "H -0.303 -0.986 3.953", "H 1.301 -3.700 2.088", "H 0.694 -3.169 3.698", "H 2.169 -2.410 2.997", "H -1.615 -1.615 1.317", "H -1.472 -2.717 2.733", "H -0.872 -3.241 1.118", "H 0.339 2.360 -4.564", "H 1.671 1.766 -4.002", "H 1.509 1.591 1.626", "H 0.122 2.214 1.342", "H 3.623 2.825 -3.221", "H 2.654 1.945 -2.386"], "intermediate 1": ["O -3.755 1.168 1.562", "S -3.440 1.110 0.142", "O -4.214 2.065 -0.665", "O -3.507 -0.256 -0.408", "O -1.945 1.549 0.017", "Si -0.944 1.652 -1.490", "O -1.168 0.050 -1.894", "O -1.922 2.765 -2.228", "O 0.364 2.089 -0.556", "O 0.845 -1.789 -2.282", "C 1.520 -0.854 1.201", "N 0.369 -1.371 2.011", "C -0.368 -0.217 2.624", "C 0.885 -2.268 3.095", "C -0.562 -2.139 1.125", "O 0.210 1.850 -2.948", "O 3.096 1.658 -0.725", "O 2.286 0.405 -3.026", "H 1.081 -2.181 -1.427", "H -1.923 -0.357 -1.419", "H -2.803 2.837 -1.812", "H 0.175 2.089 0.394", "H 0.089 -1.185 -2.087", "H 1.127 -0.192 0.423", "H 2.039 -1.708 0.750", "H 2.195 -0.303 1.865", "H 0.329 0.341 3.260", "H -1.198 -0.614 3.221", "H -0.749 0.418 1.818", "H 1.560 -1.689 3.735", "H 1.422 -3.103 2.629", "H 0.032 -2.639 3.675", "H -0.925 -1.469 0.339", "H -1.399 -2.504 1.731", "H -0.012 -2.979 0.686", "H -0.225 1.830 -3.816", "H 1.064 1.253 -3.008", "H 2.144 1.899 -0.640", "H 3.555 2.494 -0.896", "H 2.753 0.765 -2.232", "H 1.919 -0.470 -2.744"], "held point 1": ["O -3.826 1.180 1.625", "S -3.401 1.148 0.224", "O -4.198 2.071 -0.620", "O -3.442 -0.230 -0.333", "O -1.953 1.612 0.143", "Si -0.847 1.704 -1.672", "O -1.175 0.083 -1.846", "O -1.992 2.759 -2.215", "O 0.351 2.160 -0.607", "O 0.875 -1.657 -2.289", "C 1.497 -0.816 1.185", "N 0.363 -1.373 1.991", "C -0.417 -0.243 2.595", "C 0.903 -2.249 3.080", "C -0.535 -2.177 1.100", "O 0.212 1.856 -3.017", "O 3.015 1.537 -0.767", "O 2.285 0.383 -2.937", "H 1.123 -2.098 -1.461", "H -1.939 -0.243 -1.315", "H -2.841 2.733 -1.724", "H 0.065 2.135 0.318", "H 0.074 -1.114 -2.070", "H 1.084 -0.171 0.403", "H 2.051 -1.651 0.738", "H 2.148 -0.238 1.851", "H 0.256 0.336 3.238", "H -1.239 -0.665 3.185", "H -0.811 0.380 1.784", "H 1.554 -1.645 3.722", "H 1.471 -3.067 2.620", "H 0.059 -2.647 3.657", "H -0.917 -1.521 0.312", "H -1.361 -2.571 1.703", "H 0.049 -2.997 0.665", "H -0.226 1.834 -3.880", "H 1.467 1.005 -3.071", "H 2.091 1.866 -0.635", "H 3.557 2.326 -0.918", "H 2.721 0.774 -2.095", "H 1.851 -0.509 -2.667"], "the products' complex": ["O -2.081 -0.382 -2.789", "S -1.628 0.501 -1.734", "O -0.203 0.842 -1.811", "O -2.439 1.836 -1.952", "O -1.977 0.013 -0.384", "Si 0.549 1.616 1.809", "O -0.232 0.188 1.690", "O -0.170 2.684 2.806", "O 2.001 1.368 2.528", "O -1.607 3.751 -0.464", "C 1.537 -2.424 -2.309", "N 1.843 -2.450 -0.841", "C 2.410 -1.124 -0.430", "C 2.840 -3.532 -0.555", "C 0.582 -2.718 -0.075", "O -2.694 3.298 2.005", "O 0.697 2.289 0.315", "O -3.945 1.022 1.289", "H -2.111 2.603 -1.336", "H -0.871 0.071 0.947", "H -3.295 0.627 0.666", "H 2.602 0.726 2.123", "H -2.094 3.710 0.396", "H 2.467 -2.221 -2.854", "H 0.803 -1.633 -2.496", "H 1.131 -3.401 -2.597", "H 2.602 -1.145 0.650", "H 3.343 -0.961 -0.982", "H 1.679 -0.349 -0.677", "H 3.752 -3.326 -1.126", "H 2.407 -4.493 -0.858", "H 3.054 -3.532 0.521", "H 0.821 -2.730 0.995", "H -0.136 -1.921 -0.293", "H 0.185 -3.690 -0.390", "H -1.100 2.947 2.587", "H -3.277 3.892 2.500", "H 0.511 1.725 -0.474", "H -0.695 3.488 -0.218", "H -4.046 0.366 1.996", "H -3.216 2.469 1.826"], "saddle 2": ["O -2.939 1.208 -0.919", "S -2.213 2.490 -0.824", "O -2.489 3.198 0.421", "O -2.425 3.324 -2.019", "O -0.703 2.131 -0.798", "Si 0.276 1.190 -2.079", "O -0.042 2.328 -3.246", "O -0.757 -0.124 -1.981", "O 1.567 1.298 -1.017", "O 3.351 -0.687 -0.350", "C -0.032 0.972 2.420", "N -0.572 -0.426 2.438", "C 0.072 -1.225 1.344", "C -2.055 -0.389 2.221", "C -0.275 -1.061 3.762", "O 1.371 0.330 -3.206", "O 2.339 -1.781 -2.531", "O -0.012 -2.738 -1.814", "H 4.262 -0.370 -0.447", "H -0.784 2.922 -3.021", "H -1.608 0.078 -1.538", "H 1.343 1.744 -0.187", "H 2.778 0.096 -0.541", "H 1.054 0.927 2.561", "H -0.501 1.536 3.234", "H -0.276 1.423 1.452", "H -0.163 -0.756 0.384", "H -0.328 -2.245 1.377", "H 1.155 -1.232 1.509", "H -2.435 -1.417 2.240", "H -2.254 0.075 1.248", "H -2.509 0.201 3.026", "H 0.812 -1.078 3.904", "H -0.675 -2.082 3.756", "H -0.754 -0.467 4.549", "H 1.027 0.257 -4.109", "H 1.880 -0.756 -2.893", "H 2.820 -1.523 -1.688", "H 1.526 -2.299 -2.247", "H -0.381 -1.821 -1.884", "H -0.456 -3.251 -2.507"], "intermediate 2": ["O -3.718 0.811 1.432", "S -3.340 0.852 0.022", "O -4.193 1.756 -0.772", "O -3.273 -0.496 -0.582", "O -1.907 1.428 -0.040", "Si -0.819 1.700 -1.586", "O -0.950 0.074 -1.975", "O -1.956 2.731 -2.228", "O 0.354 2.184 -0.486", "O 1.127 -1.500 -2.709", "C 1.052 -1.180 0.836", "N 0.220 -1.374 2.068", "C -0.175 -0.037 2.619", "C 1.014 -2.124 3.094", "C -1.012 -2.154 1.719", "O 0.315 2.031 -2.885", "O 3.003 1.525 -0.550", "O 2.429 0.713 -2.934", "H 1.385 -2.071 -1.970", "H -1.681 -0.389 -1.512", "H -2.835 2.665 -1.805", "H 0.063 2.113 0.435", "H 0.318 -1.013 -2.402", "H 0.454 -0.643 0.093", "H 1.339 -2.166 0.451", "H 1.941 -0.599 1.103", "H 0.736 0.524 2.854", "H -0.770 -0.198 3.526", "H -0.767 0.488 1.862", "H 1.909 -1.539 3.337", "H 1.295 -3.097 2.674", "H 0.392 -2.258 3.987", "H -1.579 -1.594 0.967", "H -1.610 -2.284 2.629", "H -0.706 -3.128 1.320", "H -0.097 2.052 -3.761", "H 1.544 1.303 -2.978", "H 2.070 1.843 -0.453", "H 3.555 2.322 -0.529", "H 2.813 0.967 -2.025", "H 2.061 -0.236 -2.846"], "saddle 3": ["O -3.284 0.359 -0.334", "S -2.929 1.660 0.298", "O -3.300 1.685 1.717", "O -3.545 2.781 -0.456", "O -1.426 1.813 0.173", "Si -0.400 1.787 -1.772", "O -1.302 3.115 -2.131", "O -1.134 0.318 -2.002", "O 0.900 1.876 -0.738", "O 3.169 0.361 -0.963", "C 0.171 -1.391 0.781", "N 0.086 -1.212 2.267", "C 0.510 0.180 2.630", "C 0.985 -2.202 2.944", "C -1.329 -1.431 2.713", "O 0.600 1.780 -3.158", "O 2.215 -0.218 -3.264", "O 0.349 -1.863 -2.672", "H 3.966 0.914 -0.972", "H -2.114 3.221 -1.589", "H -1.923 0.143 -1.432", "H 0.639 1.891 0.194", "H 2.414 0.979 -0.793", "H -0.143 -2.411 0.534", "H 1.207 -1.221 0.467", "H -0.491 -0.661 0.307", "H 1.538 0.332 2.281", "H 0.455 0.287 3.720", "H -0.170 0.885 2.139", "H 0.906 -2.062 4.028", "H 2.013 -2.023 2.609", "H 0.663 -3.212 2.664", "H -1.969 -0.697 2.212", "H -1.375 -1.298 3.801", "H -1.626 -2.450 2.440", "H 0.136 1.902 -3.999", "H 1.612 0.613 -3.324", "H 2.723 -0.068 -2.382", "H 1.545 -0.980 -3.084", "H -0.293 -1.146 -2.433", "H -0.047 -2.333 -3.423"]}, "notes_on_the_results": {"doubts": ["The highest point of the climb is held point 1, and no saddle, so the barrier is only a rough one."]}, "run_times": ["search by a learned potential (OrbMol-v2) plus a model of solvation (41 atoms): 1,376 s on 32 vCPUs (Intel Xeon).", "convergence of saddles, with the descents to their ends, by B3LYP-D4 in C-PCM water, in PySCF, 4 runs (41 atoms): 1,494 to 2,692 s each on 16 vCPUs (AMD EPYC, Intel Xeon).", "relaxation of the lowest candidates by B3LYP-D4 in C-PCM water, in PySCF, 4 runs (41 atoms): 1,294 to 1,993 s each on 16 vCPUs (AMD EPYC).", "vibrations by B3LYP-D4 in C-PCM water, in PySCF, 18 runs (41 atoms): 862 to 2,188 s each on 32 vCPUs (AMD EPYC, Intel Xeon).", "def2-TZVPD single points in PySCF, in four functionals in SMD water, and in ωB97M-V also in C-PCM and a vacuum, 10 runs (41 atoms): 941 to 1,455 s each on 16 vCPUs (AMD EPYC).", "search by a learned potential (OrbMol-v2) plus a model of solvation, 4 runs (13 to 41 atoms): 52 to 2,044 s each on 16 vCPUs (AMD EPYC, Intel Xeon).", "relaxed scan of a bond by B3LYP-D4 in C-PCM water, in PySCF (41 atoms): 1,021 s on 16 vCPUs (Intel Xeon).", "relaxation of the lowest candidates by B3LYP-D4 in C-PCM water, in PySCF, 4 runs (3 to 13 atoms): 17 to 208 s each on 4 vCPUs (AMD EPYC).", "vibrations by B3LYP-D4 in C-PCM water, in PySCF, 2 runs (13 to 28 atoms): 125 to 659 s each on 16 vCPUs (AMD EPYC).", "relaxation of the lowest candidates by B3LYP-D4 in C-PCM water, in PySCF (28 atoms): 419 s on 8 vCPUs (AMD EPYC).", "search by a learned potential (OrbMol-v2) plus a model of solvation, 3 runs (3 to 9 atoms): 10 to 208 s each on 4 vCPUs (AMD EPYC).", "vibrations by B3LYP-D4 in C-PCM water, in PySCF, 3 runs (3 to 9 atoms): 7 to 86 s each on 4 vCPUs (AMD EPYC).", "def2-TZVPD single points in PySCF, in four functionals in SMD water, and in ωB97M-V also in C-PCM and a vacuum, 5 runs (3 to 28 atoms): 18 to 758 s each on 4 vCPUs (AMD EPYC, Intel Xeon)."]}